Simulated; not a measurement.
{"material": "amorphous Si₆₃Ba₂₂Al₁₅ oxynitride with 19% N", "family": "silicate glasses and oxynitrides", "design": {"base": "Si", "second": "Al", "second_percent": 15, "third": "Ba", "third_percent": 22, "fourth": null, "fourth_percent": 0, "nitrogen": 19}, "nominal_atomic_percent": {"Al": 5.87, "Ba": 8.6, "N": 11.57, "O": 49.32, "Si": 24.64}, "method": "One cell of this glass, which learned potentials quenched from the melt and DFT then relaxed. One cell's values scatter about the glass's. Springs kept the hot anions from pairing. So fast a quench leaves more disorder than a real glass has, and the composition may really crystallise or unmix. VASP then calculated the cells in r²SCAN+rVV10 at one k-point, without spin. A cell counts as relaxed if no force is over 0.15 eV/Å. A learned potential proposes how the ions follow a strain or a field, and directions in which it slides are pinned. That can leave one cell's modulus a fifth too high. The moduli are Voigt's averages, an upper bound. Neighbours are counted within 1.32 times the cation's usual distance to its three nearest anions, and their means are over the cations. The mean bond length averages each kind of bond's median. The formation energy is from the elements' crystals and molecules, whose runs had their own cutoff and k-meshes, with no correction. The electrons' responses are plain r²SCAN's. The spectrum is of independent electrons on a finer mesh, with the empty bands raised by HSE06's shift. Tauc's line is fitted where α is 30,000 to 200,000 per cm, and no gap is given where it ends well below the cells' lowest transitions. The index is at 633 nm, from ε∞ in a finite field, with that spectrum's dispersion.", "check_against_measurements": {"summary": "Against measurements on dense films and bulk glasses of oxides and oxynitrides, this method's mean error, and its root-mean-square error in a change, were: density 1% low and 5% (45 cases); Young's modulus 18% low and 21% (29 cases); index 1% high and 3% (34 cases); dielectric constant κ 3% low and 37% (76 cases); Tauc gap 13% low and 23% (31 cases, and 1 with no value). Over amorphous materials of all sorts, they were 1% high and 2% for 50 bond lengths, and 1% high and 13% for 53 coordination numbers. No formation energy or thermal conductivity was compared.", "properties": {"density": {"bar": "met", "least_change_taken_as_resolved": "12%"}, "Young's modulus": {"bar": "missed, with an error in a change of 21% (23% among films), against a bar of 11% and 64% for predicting no change", "least_change_taken_as_resolved": "26%"}, "refractive index": {"bar": "missed, with an error in a change of 4.1% among films, against a bar of 3.5% and 19% for predicting no change", "least_change_taken_as_resolved": "7%"}, "dielectric constant κ": {"bar": "missed, with an error in a change of 37% (45% among films), against a bar of 15% and 90% for predicting no change", "least_change_taken_as_resolved": "45%"}, "Tauc gap": {"bar": "missed, with an error in a change of 23%, against a bar of 9% and 39% for predicting no change", "least_change_taken_as_resolved": "26%"}, "mean bond length": {"bar": "missed, with an error in a change of 2.7% among films, against a bar of 2% and 22% for predicting no change", "least_change_taken_as_resolved": "4%"}, "mean coordination number": {"bar": "missed, with an error in a change of 13% (15% among films), against a bar of 10% and 69% for predicting no change", "least_change_taken_as_resolved": "17%"}}}, "atoms_in_the_cell": {"Al": 6, "Ba": 9, "N": 12, "O": 50, "Si": 25}, "density_g_per_cm3": 3.28, "youngs_modulus_gpa": 54.469, "mean_coordination": 4.725, "mean_bond_length_angstrom": 2.105, "formation_energy_ev_per_atom": -2.704, "static_dielectric_constant": 8.482, "refractive_index": 1.648, "tauc_gap_ev": 5.146, "bulk_modulus_gpa": 40.967, "shear_modulus_gpa": 21.304, "electronic_dielectric_constant": 2.661, "hse06_gap_between_levels_at_gamma_ev": 3.454, "failures": [], "structure_from_the_learned_potential": {"cubic_cell_side_angstrom": 11.591, "positions_angstrom": {"Al": [[5.943, 4.628, 1.474], [8.52, 8.389, 11.184], [1.265, 10.794, 2.424], [11.187, 10.09, 6.197], [9.047, 1.025, 10.914], [6.888, 9.455, 4.643]], "Ba": [[6.718, 3.655, 6.492], [0.635, 0.808, 9.235], [0.076, 5.956, 7.08], [5.397, 7.634, 9.641], [3.699, 4.101, 9.641], [6.07, 0.675, 2.282], [11.549, 2.101, 4.521], [4.958, 0.554, 9.113], [2.543, 6.874, 1.483]], "N": [[9.092, 1.634, 1.158], [1.474, 10.401, 4.227], [1.726, 4.413, 11.462], [3.398, 8.199, 11.134], [1.064, 11.13, 6.907], [7.414, 7.618, 4.55], [10.237, 8.635, 0.035], [9.921, 8.676, 4.829], [3.359, 10.227, 6.253], [8.353, 9.02, 9.433], [8.949, 4.278, 0.166], [1.029, 8.593, 6.362]], "O": [[5.901, 10.038, 9.409], [11.529, 2.582, 0.742], [4.243, 4.29, 1.467], [9.584, 2.312, 9.812], [1.135, 4.165, 5.52], [5.491, 5.753, 5.128], [2.711, 11.349, 1.645], [1.686, 5.454, 8.997], [11.002, 4.552, 9.794], [7.365, 9.639, 0.067], [4.662, 0.864, 0.143], [3.699, 3.568, 6.046], [2.768, 10.978, 10.565], [10.337, 11.195, 4.978], [2.869, 1.965, 8.032], [10.636, 0.263, 11.297], [9.993, 10.059, 2.441], [3.107, 8.261, 4.363], [3.072, 4.661, 3.736], [0.056, 0.514, 2.265], [2.131, 2.87, 2.171], [10.348, 7.487, 2.345], [10.683, 7.734, 9.078], [6.208, 4.871, 11.298], [2.692, 1.226, 5.407], [6.185, 6.017, 2.541], [9.589, 3.552, 5.513], [7.725, 4.947, 4.383], [3.014, 6.0, 6.038], [0.674, 7.522, 3.996], [7.836, 6.812, 11.155], [4.768, 7.96, 6.379], [7.107, 3.357, 1.892], [5.103, 5.655, 7.739], [5.163, 1.636, 6.76], [7.75, 0.203, 10.129], [7.676, 9.478, 6.218], [10.187, 5.922, 4.471], [2.201, 1.718, 11.385], [10.201, 9.89, 7.612], [0.869, 9.285, 10.312], [4.58, 2.399, 3.32], [9.576, 3.796, 2.859], [5.244, 9.786, 4.363], [9.086, 7.468, 7.141], [7.925, 10.565, 3.779], [0.467, 6.717, 11.034], [2.735, 9.286, 8.652], [8.315, 4.711, 9.454], [0.743, 9.252, 1.719]], "Si": [[10.635, 7.378, 3.912], [3.144, 0.398, 0.246], [4.589, 6.329, 6.381], [7.329, 10.206, 10.105], [8.506, 8.159, 5.779], [9.503, 10.225, 3.977], [4.175, 9.074, 5.326], [2.65, 4.572, 5.301], [6.683, 6.191, 4.056], [1.518, 2.981, 0.659], [0.833, 5.261, 10.345], [7.75, 5.242, 10.948], [9.294, 4.531, 4.304], [11.376, 8.109, 10.517], [1.561, 8.69, 4.731], [2.181, 11.279, 5.557], [2.529, 9.306, 10.328], [9.501, 8.633, 8.32], [10.769, 1.161, 1.076], [2.035, 9.671, 7.265], [8.694, 3.264, 1.532], [9.585, 3.876, 10.195], [3.588, 3.459, 2.716], [10.755, 8.899, 1.584], [3.61, 2.032, 6.588]]}}, "structure_relaxed_by_dft": {"cubic_cell_side_angstrom": 11.581, "positions_angstrom": {"Al": [[5.929, 4.619, 1.478], [8.509, 8.385, 11.193], [1.284, 10.781, 2.419], [11.186, 10.089, 6.21], [9.026, 1.02, 10.911], [6.881, 9.467, 4.624]], "Ba": [[6.703, 3.638, 6.463], [0.64, 0.799, 9.239], [0.091, 5.982, 7.076], [5.393, 7.595, 9.65], [3.711, 4.102, 9.627], [6.098, 0.666, 2.221], [11.544, 2.107, 4.478], [4.95, 0.509, 9.042], [2.532, 6.836, 1.508]], "N": [[9.087, 1.629, 1.166], [1.478, 10.395, 4.224], [1.73, 4.411, 11.46], [3.399, 8.155, 11.136], [1.073, 11.122, 6.913], [7.399, 7.629, 4.548], [10.233, 8.64, 0.03], [9.91, 8.667, 4.826], [3.361, 10.23, 6.258], [8.335, 9.018, 9.444], [8.945, 4.274, 0.173], [1.021, 8.593, 6.356]], "O": [[5.868, 9.998, 9.447], [11.517, 2.57, 0.723], [4.227, 4.283, 1.448], [9.565, 2.313, 9.816], [1.12, 4.177, 5.505], [5.489, 5.752, 5.124], [2.729, 11.349, 1.638], [1.692, 5.454, 8.987], [10.998, 4.553, 9.787], [7.363, 9.639, 0.101], [4.677, 0.861, 0.101], [3.683, 3.579, 6.039], [2.769, 10.953, 10.551], [10.342, 11.187, 4.983], [2.858, 1.976, 8.025], [10.611, 0.245, 11.285], [10.004, 10.048, 2.444], [3.106, 8.259, 4.372], [3.069, 4.662, 3.722], [0.07, 0.506, 2.249], [2.12, 2.859, 2.172], [10.333, 7.481, 2.337], [10.656, 7.714, 9.079], [6.204, 4.853, 11.287], [2.658, 1.243, 5.398], [6.171, 6.013, 2.536], [9.576, 3.545, 5.519], [7.721, 4.953, 4.375], [3.009, 6.009, 6.025], [0.675, 7.516, 3.986], [7.822, 6.81, 11.169], [4.771, 7.959, 6.381], [7.098, 3.352, 1.892], [5.096, 5.64, 7.731], [5.138, 1.627, 6.722], [7.715, 0.206, 10.136], [7.668, 9.502, 6.202], [10.178, 5.918, 4.472], [2.208, 1.713, 11.368], [10.192, 9.866, 7.61], [0.876, 9.271, 10.288], [4.583, 2.392, 3.297], [9.573, 3.788, 2.865], [5.237, 9.791, 4.353], [9.049, 7.464, 7.14], [7.93, 10.572, 3.768], [0.469, 6.711, 11.034], [2.747, 9.247, 8.645], [8.312, 4.721, 9.451], [0.76, 9.237, 1.709]], "Si": [[10.623, 7.372, 3.907], [3.157, 0.394, 0.228], [4.586, 6.328, 6.374], [7.304, 10.194, 10.123], [8.485, 8.167, 5.774], [9.507, 10.219, 3.978], [4.18, 9.079, 5.33], [2.638, 4.583, 5.287], [6.678, 6.198, 4.051], [1.516, 2.971, 0.653], [0.839, 5.257, 10.34], [7.749, 5.241, 10.952], [9.286, 4.528, 4.309], [11.368, 8.101, 10.508], [1.556, 8.687, 4.729], [2.175, 11.277, 5.558], [2.541, 9.272, 10.324], [9.476, 8.622, 8.325], [10.756, 1.15, 1.071], [2.035, 9.661, 7.269], [8.69, 3.257, 1.538], [9.581, 3.878, 10.193], [3.581, 3.453, 2.703], [10.758, 8.891, 1.576], [3.587, 2.043, 6.57]]}}, "run_times": ["melt and quench on the learned potential PET-MAD-S 1.6 (with VASP's single points, to correct its pressure), 6 runs (102 to 105 atoms): 5,887 to 6,393 s each on 4 vCPUs (AMD EPYC).", "r²SCAN+rVV10 relaxation in VASP, 6 runs (102 to 105 atoms): 306 to 1,103 s each on 16 vCPUs (AMD EPYC, Intel Xeon).", "r²SCAN response to a field in VASP, 4 runs (102 to 105 atoms): 1,110 to 2,342 s each on 16 vCPUs (AMD EPYC).", "r²SCAN+rVV10 force constants in VASP, 4 runs (102 to 105 atoms): 441 to 1,189 s each on 16 vCPUs (AMD EPYC).", "r²SCAN+rVV10 elastic constants in VASP, 6 runs (102 to 105 atoms): 687 to 1,644 s each on 16 vCPUs (AMD EPYC).", "HSE06 levels in VASP, 4 runs (102 to 105 atoms): 150 to 221 s each on 16 vCPUs (AMD EPYC).", "r²SCAN optical spectrum in VASP, 4 runs (102 to 105 atoms): 616 to 788 s each on 16 vCPUs (AMD EPYC)."]}